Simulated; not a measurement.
{"formula": "Cs2USCl5", "space_group": "I4mm", "property": "magnetic ordering temperature, exchange couplings and magnons", "method": {"name": "r²SCAN+U (U = 1 eV on uranium) fit to collinear orders' energies, with a classical Monte Carlo", "program": "The DFT code and UppASD 6.0.2", "known_error": "Our tests had too few crystals with such spins to give its error."}, "notes": ["The couplings are from the energies of collinear orders, with the relaxed crystal held. 10 runs were made, in cells of up to 36 atoms. The k-meshes have 9 to 27 points.", "The Curie–Weiss temperature is much rougher than an ordering temperature, and can have the wrong sign where couplings compete.", "With the same couplings, quantum spins S would have mean-field and Curie–Weiss temperatures (S + 1)/S times as large as these classical ones.", "With a U the couplings and magnons may still be too strong. Classical spins order too low, which can hide that in the temperature.", "The remaining notes are on the crystal's structure and ground state.", "The ground state's moments on uranium are the spins alone, without the orbital moments that spin–orbit coupling brings. The real moments on uranium, and their order, may be quite different, or they may vanish.", "In our tests on UO₂, CeO₂ and CeF₃, the gap in r²SCAN+U was about 1 to 3 eV too narrow (against the measured gaps in Chen and Kaltsoyannis, J. Phys. Chem. C 126, 11426, 2022; Lukens et al., Chemical Science, 2023; and Itoh et al., Journal of Luminescence, 2009).", "With spin–orbit coupling a gap in r²SCAN+U is usually too narrow, so it needn't be nearer the real one than the gap without.", "r²SCAN+U can choose the wrong magnetic order, or give one to a crystal that really has none."], "caution": "Some of these results are doubtful; see the notes after them.", "values": {"neel_temperature_K": null}, "structure": {"cell": {"a": 7.521, "c": 10.758}, "sites": [["Cs", "4b", 0, 0.5, 0], ["U", "2a", 0, 0, 0.2414], ["S", "2a", 0, 0, 0.0189], ["Cl", "2a", 0, 0, 0.4835], ["Cl", "8c", 0.2447, 0.2447, 0.2514]], "relaxed_in": "r²SCAN+U (U = 1 eV on uranium)", "starting_structure": "a calculated one from the Alexandria database"}, "ground_state": {"method": "r²SCAN+U", "program": "dft", "energy_above_hull_meV_per_atom": 61, "magnetic_order": "antiferromagnetic"}, "notes_on_the_results": {"notes": ["Because of the f moments of U, none of the figures below is given as a value.", "They are fitted to E = −Σ J e·e over pairs of unit vectors, so a positive J favours parallel spins. There are 2 couplings, out to 7.6 Å, which take in those of longer bonds. The fit misses the energies by 0.00 meV per spin, where those energies span 1.1 meV per spin. The spins are U 1.0 μB, by the orders' net moments. Spin–orbit coupling is left out, and the functional describes the f moments of U badly, so what follows may be far from the truth.", "The chief couplings in meV, each with the first atom's number of such neighbours and how their spins lie: U–U −0.03 (4 at 7.52 Å, parallel), −0.13 (8 at 7.56 Å, opposed).", "All of one atom's couplings add up to: U +0.96 meV. In such a sum each counts as positive where it favours this order. In the model, parallel spins lie 1.1 meV per spin above this order, with the structure held.", "In the model this order is stable against every small turn, so no spiral, canting or other order lies lower.", "In a classical Monte Carlo (UppASD) it orders at 2.8 K, against 3.7 K in mean field. The Curie–Weiss temperature is −4.6 K for these classical spins.", "Magnons, by UppASD's linear spin-wave theory without anisotropy: their band is 2.1 meV wide, and long waves travel at 1.8 km/s in the fastest direction and 1.1 in the slowest.", "The remaining notes are on the crystal's structure and ground state.", "The spins lie 7.5 Å or more apart and hardly couple, so they would be paramagnetic at all but the lowest temperatures."]}, "run_times": {"this_property": ["r²SCAN+U single point, 6 runs (18 atoms, spin-polarised): from 47 s (3×3×3 k-mesh) to 97 s (18 k-points) on 4 vCPUs (Intel Xeon), summing to 7.1 min.", "r²SCAN+U single point, 4 runs (36 atoms, spin-polarised): from 34 s (9 k-points) to 98 s (12 k-points) on 16 vCPUs (Intel Xeon), summing to 4.2 min.", "UppASD, classical Heisenberg Monte Carlo temperature scan with the model's ground state and spin waves (2 spins and 12 couplings per cell, supercells of some thousands of spins): 17 s on 16 vCPUs (AMD EPYC).", "Together these used 1.7 vCPU-hours."]}}